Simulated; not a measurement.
{"formula": "Pd2CrO6", "space_group": "P-1", "property": "lattice thermal conductivity", "of": {"temperature_K": 600}, "method": {"name": "the phonons' Boltzmann equation with three-phonon, four-phonon and isotope scattering but none by spins, and wave-like tunnelling between branches, on forces from r²SCAN+rVV10", "program": "The DFT code, phono3py 4.13 and FourPhonon 1.3, with our own scripts for the force constants", "known_error": "In our test of r²SCAN+rVV10 near 300 K on 14 crystals of layers or chains, and none of molecules, it was typically a factor of 1.4 from the measured value, and mostly too high. None of those was a metal or a magnet, or held hydrogen."}, "notes": ["The crystal is taken as perfectly ordered, and any mixing of its elements on one kind of site, as in a solid solution, would usually lower the conductivity, and greatly if their masses differ widely.", "The conductivity is a mean over directions, for the perfect lattice as it is at 0 K, whether or not that survives to this temperature.", "The force constants were fitted to the forces in 158 randomly displaced supercells, without the long-range forces of Born charges, for which the crystal's gap in r²SCAN+rVV10 is too narrow.", "Across weak bonds the value is the least sure: in three layered crystals, other random supercells moved it by 11 to 24%, and the ratio of the best direction to the worst by up to 37%.", "The forces are those of the ferromagnetic state that was calculated, at 0 K. Heat that the spins carry is left out, and so is their scattering of phonons. That scattering would lower the lattice's part, above all where the spins are disordered. In our test at 300 K, MnF₂, MnO and MnTe, and NiO and Fe₂O₃ with a U, came out at 0.7 to 1.4 times their measured conductivities, but Cr₂O₃ at 3.4 times.", "The strongest bonds set the cubic forces' share, which says little of a loosely held atom.", "The carriers' medians are weighted by the heat that each mode carries, and that of the free path needn't be the product of the other two. These medians follow whichever modes still carry the heat, so more scattering can raise them.", "The carriers' speed along a direction is only its part that way, and the figures that name no direction are of the mean.", "Branches are counted from the lowest at each wavevector.", "The phonons' mesh has 1,071 wavevectors, and a listed mode's share of the heat is that of all its equivalent wavevectors together. The modes nearest Γ also stand for the longer waves that the mesh misses, so their shares, and those of the lowest frequencies, depend on the mesh. The four-phonon rates are sampled at random, so the lifetime and share of a mode that is scattered mostly that way can be far off.", "Tunnelling between branches is in the conductivity, and is left out of the shares of the heat and of the medians.", "An element's sites are numbered in the order in which the structure lists them.", "The heat capacity and the diffusivity too are the vibrations' alone.", "Wavevectors q are in the reciprocal axes of the conventional cell.", "The remaining notes are on the crystal's structure and ground state.", "The crystal's structure is within 0.1 Å of space group C2/m.", "Without a U, the gap in r²SCAN+rVV10 of a compound with moments on an open d shell can be several times too narrow.", "r²SCAN+rVV10 can choose the wrong magnetic order, or give one to a crystal that really has none."], "caution": "The crystal's structure or ground state is in some doubt; see the notes after the results.", "structure": {"cell": {"a": 2.981, "b": 5.527, "c": 6.3, "alpha": 95.58, "beta": 103.65, "gamma": 90.69}, "sites": [["Pd", "2i", 0.3386, 0.669, 0.6703], ["Cr", "1a", 0, 0, 0], ["O", "2i", 0.1475, 0.0892, 0.3124], ["O", "2i", 0.1744, 0.5736, 0.3447], ["O", "2i", 0.5022, 0.778, 0.9926]], "relaxed_in": "r²SCAN+rVV10", "starting_structure": "a calculated one from the Alexandria database"}, "values": {"conductivity_W_per_m_K": 9.6, "conductivity_by_axis_W_per_m_K": {"a": 15, "b": 5.5, "c": 7.9}, "principal_conductivities_W_per_m_K": [1.3, 13, 15], "isotopically_pure_conductivity_W_per_m_K": 9.7, "conductivity_in_100_nm_grains_W_per_m_K": 7.3, "conductivity_by_axis_within_one_100_nm_grain_W_per_m_K": {"a": 12, "b": 4.1, "c": 5.7}, "frequency_below_which_heat_is_carried_in_100_nm_grains_cm-1": {"50%": 113, "90%": 244}, "percent_of_heat_by_the_lowest_three_branches_in_100_nm_grains": 53, "lattice_thermal_diffusivity_mm2_per_s": 2.8, "isochoric_heat_capacity_MJ_per_m3_K": 3.4, "heat_carriers": {"median_free_path_nm": 16, "median_speed_km_per_s": 4.2, "median_lifetime_ps": 3.8, "percent_of_heat_capacity_that_carries_half_the_heat": 1.8}, "heat_carriers_along_the_best_direction": {"median_speed_km_per_s": 3.9, "median_lifetime_ps": 3.1, "percent_of_heat_capacity_that_carries_half_the_heat": 1.5}, "heat_carriers_along_the_worst_direction": {"median_speed_km_per_s": 1.6, "median_lifetime_ps": 14, "percent_of_heat_capacity_that_carries_half_the_heat": 0.13}, "frequency_below_which_heat_is_carried_cm-1": {"50%": 97, "90%": 226}, "percent_of_heat_by_frequency_cm-1": {"0 to 50": 21, "50 to 100": 31, "100 to 150": 21, "150 to 200": 12, "200 to 250": 8, "250 to 300": 3, "over 300": 4}, "percent_of_heat_by_branch": {"1": 9, "2": 23, "3": 30, "4": 12, "5": 10, "6": 5, "7 to 27": 10}, "modes_that_carry_the_most_heat": [{"branch": 3, "at": "q = (0, 1/9, 0)", "equivalent_wavevectors": 2, "frequency_cm-1": 37, "speed_km_per_s": 7.2, "lifetime_ps": 38, "percent_of_heat": 2.9}, {"branch": 3, "at": "q = (1/17, 0, 0)", "equivalent_wavevectors": 2, "frequency_cm-1": 52, "speed_km_per_s": 7.6, "lifetime_ps": 28, "percent_of_heat": 2.3}, {"branch": 2, "at": "q = (0, 1/9, −1/7)", "equivalent_wavevectors": 2, "frequency_cm-1": 21, "speed_km_per_s": 4.1, "lifetime_ps": 84, "percent_of_heat": 2.1}, {"branch": 3, "at": "q = (1/17, 1/9, −1/7)", "equivalent_wavevectors": 2, "frequency_cm-1": 54, "speed_km_per_s": 6.8, "lifetime_ps": 26, "percent_of_heat": 1.7}, {"branch": 3, "at": "q = (0, 0, 1/7)", "equivalent_wavevectors": 2, "frequency_cm-1": 47, "speed_km_per_s": 7.3, "lifetime_ps": 18, "percent_of_heat": 1.6}, {"branch": 2, "at": "q = (1/17, 0, −1/7)", "equivalent_wavevectors": 2, "frequency_cm-1": 35, "speed_km_per_s": 4.3, "lifetime_ps": 32, "percent_of_heat": 0.9}, {"branch": 3, "at": "q = (1/17, −1/9, 1/7)", "equivalent_wavevectors": 2, "frequency_cm-1": 60, "speed_km_per_s": 6.9, "lifetime_ps": 17, "percent_of_heat": 0.9}, {"branch": 1, "at": "q = (0, 1/9, −1/7)", "equivalent_wavevectors": 2, "frequency_cm-1": 17, "speed_km_per_s": 3.0, "lifetime_ps": 69, "percent_of_heat": 0.9}], "heat_capacity_weighted_anharmonic_linewidth_percent_of_frequency": 3.1, "cubic_forces_at_classical_thermal_displacements_percent_of_harmonic": 21, "four_phonon_percent_of_heat_carrying_phonons_scattering": 15, "tunnelling_percent_of_conductivity": 5}, "ground_state": {"method": "r²SCAN+rVV10", "program": "dft", "energy_above_hull_meV_per_atom": 127, "magnetic_order": "ferromagnetic", "kind_of_order_is_decided_in_this_method": false}, "notes_on_the_results": {"notes": ["The direction of the lowest principal value lies 37° from b.", "The conductivity would be 20% higher without four-phonon scattering, and 1% lower in the relaxation-time approximation.", "Our own correction for the longest sound waves, which phono3py's mesh samples poorly, gives 9% of the conductivity.", "The grains' walls are taken to scatter every phonon. The conductivity in grains includes 0.48 W/(m K) of tunnelling, which was calculated again with the walls' scattering added to the modes' widths. The values by axis within one grain include tunnelling.", "Tunnelling isn't calculated again for the mean values without four-phonon scattering and with one isotope of each element, but is held at 0.48 W/(m K).", "By the fitted force constants, the lowest optical mode at Γ is 128 cm⁻¹, with 78% of its kinetic energy on Pd and 22% on O (10% on O1); and the lowest mode of the waves that double the cell, at q = (0, 1/2, 1/2), is 37 cm⁻¹, with 59% of its kinetic energy on Pd, 26% on O and 15% on Cr. Under 40 cm⁻¹ the fit can be off by tens of cm⁻¹, and can hide a weak instability. A mode can be low because its atoms are heavy, so these shares needn't show which atom is held most loosely.", "A separate calculation of its harmonic spectrum, by frozen waves, found no imaginary mode at its own wavevectors.", "The remaining notes are on the crystal's structure and ground state.", "The magnetic order is undecided, since the lowest states are too close to rank with confidence.", "The gap depends on the order: in r²SCAN+rVV10 and on the same k-points, another state, with opposed spins and no net moment, has a gap that is 0.10 eV wider."]}, "run_times": {"this_property": ["Drawing of randomly displaced supercells: 1 s on 4 vCPUs (Intel Xeon).", "r²SCAN+rVV10 single point, 162 runs (spin-polarised): from 20 s (27 atoms, 54 k-points) to 3.4 min (45 atoms, 100 k-points) on 16 vCPUs, summing to 2.7 h.", "phono3py and FourPhonon, phonon Boltzmann transport with three-phonon scattering and randomly sampled four-phonon processes, after a fit of force constants to given forces (9 atoms, 1,071 three-phonon q-points): 8.0 min on 16 vCPUs (AMD EPYC).", "Together these used 46 vCPU-hours."]}}